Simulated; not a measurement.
{"material": "amorphous Al₄₈Si₂₄B₁₉Zr₉ oxide", "nominal_atomic_percent": {"Al": 18.01, "B": 7.13, "O": 62.48, "Si": 9.01, "Zr": 3.38}, "how_its_cells_were_made": "The learned potential PET-MAD-S 1.6 cooled 6 melts of about 100 atoms (starting temperature 3900 to 4500 K) at 110 to 120 K/ps, with its pressure corrected to DFT's, to 45% of their starting temperature, and then to 300 K in a few ps. VASP, in r²SCAN+rVV10 without spin, then relaxed each glass's atoms and volume at 0 K. Springs kept the hot anions from pairing. So fast a quench leaves more disorder than a real glass has, and the composition may really crystallise or unmix.", "cell": "Number 3 of 6. One cell's values scatter about the glass's.", "atoms_in_the_cell": {"Al": 18, "B": 8, "O": 63, "Si": 9, "Zr": 3}, "structure": {"method": "A learned potential's quench, last relaxed in r²SCAN+rVV10 by our DFT code.", "cubic_cell_side_angstrom": 10.817, "positions_angstrom": {"Al": [[8.45, 5.55, 1.44], [1.67, 9.9, 10.12], [6.89, 9.34, 9.89], [9.55, 10.26, 9.59], [7.57, 6.04, 6.62], [2.76, 2.18, 0.49], [4.01, 8.3, 8.42], [1.5, 1.77, 3.33], [10.01, 8.25, 2.31], [2.0, 1.3, 6.53], [8.31, 10.77, 3.56], [8.03, 0.05, 6.61], [9.1, 8.61, 5.65], [5.02, 1.0, 6.14], [5.28, 9.68, 2.93], [5.61, 3.41, 10.55], [3.88, 5.12, 5.0], [4.08, 6.75, 2.83]], "B": [[9.53, 6.57, 4.54], [6.39, 7.54, 1.5], [5.07, 4.17, 2.27], [10.75, 10.64, 7.62], [6.9, 0.93, 10.27], [0.99, 8.08, 6.22], [4.55, 3.58, 7.39], [1.89, 7.92, 1.46]], "O": [[9.37, 0.09, 7.9], [8.88, 10.32, 5.14], [7.99, 0.05, 10.32], [3.83, 4.06, 8.49], [9.5, 7.01, 1.12], [5.12, 4.55, 1.0], [6.88, 9.9, 3.38], [8.18, 6.03, 8.33], [2.02, 8.72, 5.59], [0.41, 6.95, 9.18], [5.47, 2.91, 2.61], [4.77, 0.31, 2.09], [4.1, 9.44, 4.18], [1.37, 4.75, 8.19], [9.39, 7.82, 3.91], [2.17, 2.18, 8.1], [0.87, 8.29, 2.3], [4.29, 2.25, 10.43], [3.23, 9.71, 9.06], [6.33, 7.19, 6.27], [2.97, 2.18, 2.34], [5.03, 2.26, 7.48], [5.27, 7.94, 2.29], [8.97, 6.72, 5.79], [6.14, 10.45, 6.53], [9.43, 9.99, 2.32], [4.57, 5.05, 3.26], [8.6, 3.37, 8.41], [7.02, 6.41, 1.9], [5.84, 0.15, 9.7], [6.89, 2.18, 10.69], [0.12, 2.95, 3.15], [10.18, 5.54, 4.05], [9.97, 3.3, 6.21], [4.68, 4.31, 6.27], [2.07, 8.53, 0.27], [7.72, 1.75, 6.46], [1.97, 3.48, 10.45], [0.44, 9.97, 8.74], [0.57, 0.4, 6.64], [7.88, 8.98, 6.94], [7.53, 4.38, 6.24], [4.6, 1.45, 4.53], [6.67, 8.31, 0.44], [1.73, 2.12, 5.0], [4.39, 8.58, 6.68], [10.64, 8.68, 6.41], [5.84, 8.56, 8.58], [10.72, 10.27, 0.16], [3.5, 0.43, 6.85], [3.84, 6.92, 4.65], [1.2, 6.78, 6.66], [8.64, 8.71, 9.51], [0.96, 0.39, 2.48], [2.72, 6.91, 1.87], [8.56, 1.66, 3.4], [3.02, 6.91, 8.56], [2.36, 0.69, 10.48], [6.3, 4.44, 9.34], [8.62, 5.1, 10.52], [9.86, 1.67, 1.2], [2.21, 4.76, 4.95], [8.74, 4.03, 2.16]], "Si": [[8.45, 3.15, 6.76], [1.57, 6.36, 8.19], [6.21, 8.71, 6.91], [3.56, 8.43, 5.26], [2.3, 3.63, 8.88], [9.41, 2.63, 2.46], [7.86, 4.59, 9.15], [10.49, 0.21, 1.56], [4.53, 1.64, 2.94]], "Zr": [[9.43, 6.95, 9.82], [0.45, 4.04, 4.92], [3.9, 0.81, 8.96]]}}, "density": {"method": "The volume that VASP's r²SCAN+rVV10 gave after the learned potential's quench.", "known_error": "It was 4% from the measured density (root mean square) in 45 oxide glasses and dense films.", "g_per_cm3": 2.76}, "thermal_conductivity": {"method": "Calculated by the harmonic theory of Allen and Feldman, in r²SCAN+rVV10 without spin, by our plane-wave PAW DFT code. That relaxed the cell's atoms again at its volume, to 0.003 eV/Å, and found its force constants by perturbation theory, at 500 eV and Γ. They were interpolated to 4×4×4 wavevectors, with the long-ranged forces of the Born charges. A mode's diffusivity sums its couplings to the others by the heat flux, and we gave that sum's delta function a Gaussian's standard deviation of 1.6 meV, which is four spacings of the lower half of the modes. The modes have Bose–Einstein statistics, and the structure is frozen at every temperature. Anharmonicity, the long free paths of sound waves, any electrons' heat and a film's interfaces are left out.", "known_error": "It usually reads low, and it failed its check on films. For about 55 bulk oxide glasses at room temperature, it gave a median 0.8 of the measured value, and 0.65 to 1.1 for eight in ten. About a quarter of those were measured as diffusivities, which we multiplied by our own heat capacities. For 19 oxide and nitride films the median was 0.8 too, but that range was 0.5 to 1.6, and it predicted the changes between one laboratory's films no better than assuming none. In–Zn and In–Ga–Zn oxides read 0.45 to 0.75, and no oxide of Hf or Zr could be checked. Other temperatures are nearly unchecked, and the cold values can be much lower still, as Si₃N₄'s was at 100 K.", "at_300_k_w_per_m_k": 0.894, "along_x_y_and_z_at_300_k_w_per_m_k": [0.856, 1.02, 0.802], "by_temperature_w_per_m_k": {"100 K": 0.427, "150 K": 0.606, "200 K": 0.734, "250 K": 0.826, "300 K": 0.894, "400 K": 0.983, "500 K": 1.04, "600 K": 1.07}}, "dielectric_response": {"method": "Perturbation theory in r²SCAN+rVV10 by our DFT code, on a shifted 2×2×2 mesh, with the ions' part from the harmonic modes at Γ. One soft mode can dominate that part in a cell.", "known_error": "These weren't themselves checked against measurements. In 356 oxide cells both constants were a median 2% above those of a method in VASP, whose static constant erred by about 25% against measured oxides. That one was 1.6 to 1.8 times too high for five of nine films with much La or Zr, and only 0.4 to 0.6 of the four highest measured constants, those of Nb₂O₅, SrTa₂O₆, LaLuO₃ and a bismuth borate.", "electronic_dielectric_constant": 2.57, "static_dielectric_constant": 5.95, "mean_born_charges_e": {"Al": 2.77, "B": 2.19, "O": -1.73, "Si": 3.2, "Zr": 4.19}}, "run_times": ["r²SCAN+rVV10 relaxation, perturbation theory with a field and Allen–Feldman sums in our DFT code (101 atoms): 406 s on 16 vCPUs (AMD EPYC)."]}